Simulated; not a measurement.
{"formula": "Ag2SbTe3", "space_group": "Immm", "property": "optical response and colour of a metal", "method": {"name": "r²SCAN+rVV10", "program": "dft", "known_error": "In our tests on 21 metals, its reflectance near 633 nm missed the measured one by 4 percentage points in the median, but by 19 to 28 in copper, TiN and AuAl₂, and in an earlier test by 38 in VN."}, "notes": ["The spectrum is that of independent particles, without local fields or spin–orbit coupling. The free electrons' damping isn't calculated, but taken as 0.1 eV. The transitions between bands are smeared by 0.1 eV, and their lifetimes, which would smooth peaks and dips, are left out.", "A reflectance is a flat surface's at normal incidence, and the colour is that of its mirror reflection in daylight. They and ε are means over polarisations. The film is free-standing and has that mean ε, and the sunlight is AM1.5G. The sphere is far smaller than the wavelength, and a value for a range is a mean over photon energy. The dip is the lowest clear local minimum from 390 to 750 nm, and its place is only rough.", "r²SCAN+rVV10 puts the filled d bands of Ag too high, so any transitions from them begin too low, in a true metal by some tenths of an eV.", "The lowest plasmon is taken as the first energy at which ε₁ rises through zero with an ε₂ under 2, or under 5 if that zero is sharp. The strongest peak of energy loss can lie far higher. Over 8 eV ε₁ often grazes zero, so the plasmon can be many eV wide, and another zero could have counted. Its energy hasn't been tested against measurement."], "values": {"unscreened_plasma_energy_of_free_electrons_eV": 4.67, "least_unscreened_plasma_energy_over_polarisations_eV": 3.92, "polarisation_of_plasmon_and_onset": "along b", "lowest_plasmon_eV": 15.24, "interband_onset_eV": null, "reflectance_percent": {"450 nm": 63, "550 nm": 59, "633 nm": 58, "650 nm": 58}, "permittivity_at_633_nm": {"ε1": 2.3, "ε2": 23}, "dip_in_reflectance": {"wavelength_nm": 600, "reflectance_percent": 56}, "interband_ε2": {"0.5 eV": 42, "0.75 eV": 32, "1 eV": 33, "1.25 eV": 22, "1.5 eV": 19, "2 eV": 22, "3 eV": 15, "5 eV": 4.3}, "colour_CIELAB": {"L*": 81, "a*": -2, "b*": -4, "C*": 4}, "sunlight_absorbed_by_an_opaque_piece_percent": 38, "daylight_through_a_10_nm_film_percent": 17, "width_of_hyperbolic_range_eV": 0.1, "absorption_of_a_small_sphere_in_water_um2_per_um3": {"400 to 700 nm": 13, "700 to 1350 nm": 4.9}, "mean_interband_ε2_from_800_to_2500_nm": 29}, "structure": {"cell": {"a": 4.224, "b": 5.944, "c": 12.628}, "sites": [["Ag", "4i", 0, 0, 0.3387], ["Sb", "2a", 0, 0, 0], ["Te", "2d", 0.5, 0, 0.5], ["Te", "4j", 0.5, 0, 0.1728]], "relaxed_in": "r²SCAN+rVV10", "starting_structure": "a calculated one from the Alexandria database"}, "ground_state": {"method": "r²SCAN+rVV10", "program": "dft", "energy_above_hull_meV_per_atom": 22, "magnetic_order": "none"}, "notes_on_the_results": {"notes": ["The DFT code found the electrons' ground state again for the spectrum, with its own PAW datasets, at the structure that an earlier build had relaxed. The spectrum's ε₁ includes, at each photon energy, the part from the empty bands above those that are summed, and from the atoms' cores where their datasets allow that.", "The free electrons' plasma energy is 4.67 eV (4.5 along a, 5.5 along b and 3.9 along c). The plasmon is given for light polarised along b, where the crystal conducts best. With the transitions between bands, the lowest plasmon lies at 15.24 eV, where that polarisation's ε₁ rises through zero and ε₂, with the free electrons' part, is 0.65.", "Up to 8 eV, the mean ε₂ of the transitions between bands has a local peak of 28 at 2.4 eV. For light polarised along b, the ε₂ of the transitions between bands is already over 1 at 0.3 eV, the lowest energy that is looked at, so no onset is given. A clear window, in which it stays under 1 just above the plasmon, is looked for only where the plasmon lies under 5 eV.", "At 633 nm, by axis, ε is 3.7 + 26i along a, −8.2 + 15i along b and 11 + 29i along c. Depending on the polarisation, it reflects 55% along a, 62% along b and 55% along c, a contrast of 7 points.", "The absorption of a small sphere of it in water has no strong, clear peak between 0.5 and 5 eV, but rises to 132 μm² per μm³ by 5 eV. The sphere's plasmon needs ε₁ near −3.5 and a small ε₂.", "From 1.55 eV to 1.65 eV the crystal is hyperbolic: ε₁ is negative for one polarisation and positive for another, and in both larger in size than ε₂. The loss matters least at 1.59 eV, where ε is 7.9 + 24i along a, −18 + 16i along b and 16 + 14i along c. Its lower end is set by the positive ε₁, and just beyond it ε is 13 + 13i along c. Its upper end is set by the negative ε₁, and just beyond it ε is −15 + 15i along b."]}, "run_times": {"this_property": ["r²SCAN+rVV10 single point with independent-particle optics (6 atoms, 432 k-points, 44 empty bands, k·p interpolation between the k-points): 38 s on 16 vCPUs (Intel Xeon)."]}}